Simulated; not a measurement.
{"formula": "LaNiRh", "space_group": "Imma", "property": "Bader charges", "method": {"name": "r²SCAN, with Bader's analysis of the density", "program": "our DFT code", "known_error": "In our tests on over 100 crystals, our DFT code's and VASP's mean charges of an element differed by 0.01 e in the median, and by about 0.3 e at most, in perchlorates, where our DFT code's match a calculation with all the electrons."}, "notes": ["A Bader charge is not an oxidation state: in a salt it's usually smaller, and in an alloy it also counts how the atoms share the space.", "Our own script averages the atoms' charges, and gives any maximum of the density on a bond between two like atoms of a non-metal or metalloid to those atoms.", "Electrons between the atoms, as in an electride, count as an atom's unless the density has a maximum there."], "values": {"mean_charges_e": {"La": 1.25, "Ni": -0.39, "Rh": -0.86}, "mean_basin_volumes_Å3": {"La": 19.3, "Ni": 14.2, "Rh": 18.6}}, "structure": {"cell": {"a": 5.094, "b": 5.519, "c": 7.428}, "sites": [["La", "4e", 0, 0.25, 0.6188], ["Ni", "4c", 0.25, 0.25, 0.25], ["Rh", "4a", 0, 0, 0]], "relaxed_in": "r²SCAN", "starting_structure": "a calculated one from the Alexandria database"}, "ground_state": {"method": "r²SCAN", "program": "our DFT code", "energy_above_hull_meV_per_atom": 26, "magnetic_order": "none"}, "run_times": {"this_property": ["Our DFT code, r²SCAN single point with Bader charges (6 atoms, 10×10×10 k-mesh): 35 s on 4 vCPUs (AMD EPYC)."]}}